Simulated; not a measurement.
{"series": "Sharp joins with Y-terminated Al2Y(111)", "what_changes": "the other conductor, and with it the match of the lattices", "about": "These values are gathered from the members' own records, and the series may have further members that aren't given here. A pair of members is compared in the methods that have both. The methods disagree on it if two put it in opposite orders, each by more than any stated margin, and it's otherwise too close to tell if one is within that margin. Signs are counted likewise. A percentage is null where the mean size is within the margin. Agreement between methods doesn't show that they're right.", "quantities": [{"quantity": "the specific resistance at 300 K, in fΩ m²", "methods_and_checks": ["Landauer transmission at zero bias between perfect leads, by plane-wave DFT, with every method on one structure. The value is 1/G − (1/G₁ + 1/G₂)/2, where G₁ and G₂ are the ballistic conductances of the two leads alone. This method missed its lab check. On sharp joins of 27 pairs of elemental metals, the main method differed from the resistances measured in cold, mostly sputtered multilayers by a factor of 1.8 on average, with 16 too high, and several off by over threefold. A magnet counted by a quarter of the sum of its two spins' resistances. Without the 4 pairs that mix most in those samples the mean factor was 1.6. Where two pairs' measurements differ by over 75%, it ordered them rightly 83% of the time. Through a layer of h-BN it was many orders of magnitude under the one measurement, whose transferred sheet may not have been in clean contact. We found no usable measurement for a conducting liner, a residue or a compound's join."], "members": [{"member": "Cu(111)", "note": "19:4 cells of Cu:Al2Y, with their closest rows 23° apart and strains of up to 0.4%. Other forms, in r²SCAN: 1.73 (0.01 J/m² higher).", "r²SCAN": 1.74, "PBEsol": 1.63, "LAK": 1.85}, {"member": "Mo(110)", "note": "23:6 cells of Mo:Al2Y, with their closest rows 9° apart and strains of up to 1.5%. Other forms, in r²SCAN: 2.2 (0.00 J/m² higher).", "r²SCAN": 2.19, "PBEsol": 2.1, "LAK": 2.31}, {"member": "Ru(0001)", "note": "4:1 cells of Ru:Al2Y, with their closest rows 0° apart and strains of up to 1.3%. Other forms, in r²SCAN: 3.04 (0.00 J/m² higher).", "r²SCAN": 2.59, "PBEsol": 2.5, "LAK": 2.65}], "agreement": {"margin": 0.02, "all methods": {"on_each_member's_sign": {"agree": 3, "disagree": 0}, "on_each_pair's_order": {"agree": 3, "disagree": 0}}, "PBEsol against r²SCAN": {"on_each_member's_sign": {"agree": 3, "disagree": 0}, "on_each_pair's_order": {"agree": 3, "disagree": 0}, "mean_difference": -0.0967, "mean_absolute_difference_as_percent_of_the_mean_size": 4.4, "mean_absolute_difference_in_changes_between_members_as_percent_of_their_mean_size": 2.4}, "LAK against r²SCAN": {"on_each_member's_sign": {"agree": 3, "disagree": 0}, "on_each_pair's_order": {"agree": 3, "disagree": 0}, "mean_difference": 0.0967, "mean_absolute_difference_as_percent_of_the_mean_size": 4.4, "mean_absolute_difference_in_changes_between_members_as_percent_of_their_mean_size": 7.1}}}, {"quantity": "the work of adhesion (the least, where several interfaces were parted), in J/m²", "methods_and_checks": ["Plane-wave DFT, at 0 K, with the other methods as single points. Works of adhesion missed our lab check, on 12 similar pairs, nearly all with Cu. Clean cells at 0 K differed from the measurements, most of which were made hot, by 99% of their size on average (10 too high)."], "members": [{"member": "Cu(111)", "note": "19:4 cells of Cu:Al2Y, with their closest rows 23° apart and strains of up to 0.4%.", "r²SCAN": 2.55, "PBEsol": 2.69, "RPBE": 2.08}, {"member": "Mo(110)", "note": "23:6 cells of Mo:Al2Y, with their closest rows 9° apart and strains of up to 1.5%.", "r²SCAN": 2.74, "PBEsol": 2.99, "RPBE": 2.36}, {"member": "Ru(0001)", "note": "4:1 cells of Ru:Al2Y, with their closest rows 0° apart and strains of up to 1.3%.", "r²SCAN": 4.03, "PBEsol": 4.17, "RPBE": 3.46}], "agreement": {"margin": 0.05, "all methods": {"on_each_member's_sign": {"agree": 3, "disagree": 0}, "on_each_pair's_order": {"agree": 3, "disagree": 0}}, "PBEsol against r²SCAN": {"on_each_member's_sign": {"agree": 3, "disagree": 0}, "on_each_pair's_order": {"agree": 3, "disagree": 0}, "mean_difference": 0.177, "mean_absolute_difference_as_percent_of_the_mean_size": 5.7, "mean_absolute_difference_in_changes_between_members_as_percent_of_their_mean_size": 7.4}, "RPBE against r²SCAN": {"on_each_member's_sign": {"agree": 3, "disagree": 0}, "on_each_pair's_order": {"agree": 3, "disagree": 0}, "mean_difference": -0.473, "mean_absolute_difference_as_percent_of_the_mean_size": 15.2, "mean_absolute_difference_in_changes_between_members_as_percent_of_their_mean_size": 12.8}}}]}